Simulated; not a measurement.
{"formula": "K2Cu2HfTe4", "space_group": "C2/m", "property": "relaxed structure and formation energy", "method": {"name": "r²SCAN+rVV10", "program": "dft"}, "notes": ["A learned potential took the relaxation's first steps, and DFT finished it. No distortion of lower symmetry was looked for, except any that an order of spins or orbitals brings, so the crystal may be unstable against one.", "The values with spin–orbit coupling rest on a further run, with no atom moved. All the others leave it out.", "The hull is built from a list of measured and predicted phases of these elements, in the same method. Most of those were relaxed by a learned potential and then loosely by DFT, which in a few left the potential's cell as it was.", "In our tests the cohesive energies of 22 transition metals missed by 0.4 eV per atom on average, and a compound carries its elements' errors in proportion.", "A label such as Te1 counts that element's sites, in the structure's order.", "The formation energy is relative to bcc K, fcc Cu, hcp Hf and trigonal Te.", "Our list of phases has no other structure of this formula, so none was compared.", "r²SCAN+rVV10 puts Cu's and Ag's filled d levels too high, so such a compound's gap is typically 0.6 to 1.1 eV too narrow, and can close."], "caution": "Some of these results are doubtful; see the notes after them.", "values": {"formation_energy_eV_per_atom": -0.835, "energy_above_hull_meV_per_atom": 0, "cohesive_energy_eV_per_atom": 3.81, "band_gap_eV": 0.0, "states_at_fermi_level_per_eV_per_atom": 0.1, "unenhanced_sommerfeld_coefficient_mJ_per_K2_per_mol_of_atoms": 0.24, "density_g_per_cm3": 5.95, "volume_Å3_per_atom": 27.71, "magnetic_order": "none", "formation_energy_with_spin_orbit_eV_per_atom": -0.828, "band_gap_with_spin_orbit_eV": 0.0, "states_at_fermi_level_with_spin_orbit_per_eV_per_atom": 0.11, "dimensions_of_bonding": 3, "is_polar": false, "nearest_neighbours_Å": {"Cu–Te": 2.63, "Hf–Te": 2.9, "K–Te": 3.43}, "neighbours": {"K": "7 Te at 3.43 to 3.62 Å", "Cu": "4 Te (2 at 2.63, 1 at 2.64 and 1 at 2.65 Å) and 2 Cu at 2.73 Å [CuTe₄ tetrahedron, angles 104 to 117°]", "Hf": "6 Te (2 at 2.90 and 4 at 2.91 Å) [HfTe₆ octahedron]", "Te1": "3 Cu (2 at 2.63 and 1 at 2.64 Å), 1 Hf at 2.90 Å and 3 K (2 at 3.43 and 1 at 3.54 Å)", "Te2": "1 Cu at 2.65 Å, 2 Hf at 2.91 Å and 4 K (2 at 3.51 and 2 at 3.62 Å)"}, "shortest_distances_of_other_pairs_Å": {"Cu–Hf": 3.64, "K–Cu": 3.74, "K–K": 3.92}, "lowest_mixture_of_other_formulas": [{"formula": "KCuHfTe3", "space_group": "P2_1/m", "share_of_atoms": 0.593, "formation_energy_eV_per_atom": -0.902, "structure_is_from": "OQMD"}, {"formula": "K3Cu4Te4", "space_group": "Pbam", "share_of_atoms": 0.272, "formation_energy_eV_per_atom": -0.605, "structure_is_by_analogy": true}, {"formula": "K4HfTe4", "space_group": "P4_2/nmc", "share_of_atoms": 0.111, "formation_energy_eV_per_atom": -1.2, "structure_is_from": "Alexandria"}, {"formula": "Cu", "share_of_atoms": 0.025}], "energy_above_that_mixture_meV_per_atom": -3}, "structure": {"cell": {"a": 15.472, "b": 4.159, "c": 8.241, "beta": 109.89}, "sites": [["K", "4i", 0.1343, 0, 0.5638], ["Cu", "4i", 0.3088, 0, 0.0092], ["Hf", "2a", 0, 0, 0], ["Te", "4i", 0.1962, 0, 0.1883], ["Te", "4i", 0.4797, 0, 0.2306]], "relaxed_in": "r²SCAN+rVV10", "before_relaxation": {"source": "a calculated one from the Alexandria database", "space_group": "C2/m", "cell": {"a": 15.641, "b": 4.196, "c": 8.399, "beta": 109.46}, "sites": [["K", "4i", 0.135, 0, 0.566], ["Cu", "4i", 0.3105, 0, 0.0104], ["Hf", "2a", 0, 0, 0], ["Te", "4i", 0.1949, 0, 0.1849], ["Te", "4i", 0.4802, 0, 0.2281]]}}, "notes_on_the_results": {"notes": ["The states at the Fermi level are averaged over about 0.1 eV. Its bands overlap so little that this average may be what gives it most of them, so they and the Sommerfeld coefficient are only rough.", "Through its 4 Te, Cu shares edges with 2 Cu and 2 Hf, and corners with 2 Cu (Cu–Te–Cu 105°) and 1 Hf. Through its 6 Te, Hf shares edges with 4 Cu and 2 Hf, and corners with 2 Cu. That count leaves out K.", "The relaxed crystal is itself among the listed phases, one from Alexandria.", "No lower state came from starting with parallel spins.", "It has no gap, as the valence and conduction bands overlap, by at least 0.18 eV.", "With spin–orbit coupling it has no gap, as the valence and conduction bands overlap by at least 0.21 eV. Without it there is none, as they overlap by at least 0.18 eV. The two overlaps come from different k-points, so a change in them needn't all be the coupling's."], "on_the_method": {"known_error": "On compounds with a large volume per atom in our tests, it missed measured formation enthalpies by 0.06 eV per atom and volumes by 1.7% on average. Its competing phases and elements may have used any of our builds. Put on one zero, their energies agreed within 0.13 meV per atom in nine of ten, but about one magnetic run in fifty ended in another state."}}, "run_times": {"relaxation_and_ground_state": ["The learned potential PET-MAD, first guess at the structure, which DFT may not use (9 atoms): 14 s on 4 vCPUs (Intel Xeon).", "r²SCAN+rVV10 single point, 2 runs (9 atoms): 27 s (36 k-points, spin-polarised) and 27 s (144 k-points, light settings) on 4 vCPUs (Intel Xeon).", "r²SCAN+rVV10 single point, 3 runs (9 atoms): from 11 s (144 k-points, spin-polarised, light settings) to 22 s (432 k-points) on 16 vCPUs (Intel Xeon), summing to 47 s.", "r²SCAN+rVV10 relaxation (9 atoms, 160 k-points, 6 steps): 23 s on 16 vCPUs (Intel Xeon).", "r²SCAN+rVV10 single point with band energies, 3 runs (9 atoms, 200 k-points): from 15 s (bands at 239 k-points) to 20 s (bands at 11 k-points) on 16 vCPUs (Intel Xeon), summing to 52 s.", "r²SCAN+rVV10 single point with density of states (9 atoms, 80 k-points, 640-point k-mesh for the density of states): 32 s on 16 vCPUs (Intel Xeon).", "r²SCAN+rVV10+SOC single point with density of states (9 atoms, 80 k-points, 640-point k-mesh for the density of states): 64 s on 16 vCPUs (AMD EPYC).", "r²SCAN+rVV10+SOC single point with band energies (9 atoms, 80 k-points, bands at 14 k-points): 15 s on 16 vCPUs (Intel Xeon).", "Together these used 67 vCPU-minutes."]}}